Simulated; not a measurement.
{"formula": "Cu2MnSnTeSe3", "space_group": "Cm", "property": "magnetocrystalline anisotropy and orbital moments", "method": {"name": "r²SCAN with spin–orbit coupling, in the projected form, by second variation", "program": "dft", "known_error": "On insulators with first-row d³ or high-spin d⁵ ions in our tests, it missed the measured anisotropy by up to 0.35 meV per magnetic atom. On eight of those in the DFT code, second variation missed by up to 0.13 meV, which was half of that crystal's measured value, and gave the wrong sign for one with a tiny anisotropy. r²SCAN has no unique form for spins that can tilt. On 60 random magnets with small cells, in the DFT code but with older PAW data and coarser k-meshes, the spin–orbit part in its multicollinear form, which we trust less, differed from the projected form's by a median of 21%, and had the other sign for 6. In the projected form, second variation came within 10% of self-consistent runs for 56 of the 58 of those that had both."}, "notes": ["These values belong to the calculated collinear order, which may well not be the real one, and another order would have others.", "The anisotropy is for 0 K, and includes the dipolar energy. We haven't tested the orbital moments against measurements.", "The remaining notes are on the crystal's structure and ground state.", "r²SCAN+rVV10 can choose the wrong magnetic order, or give one to a crystal that really has none."], "caution": "The crystal's structure or ground state is in some doubt; see the notes after the results.", "structure": {"cell": {"a": 8.263, "b": 8.247, "c": 7.08, "beta": 125.23}, "sites": [["Cu", "4b", 0, 0.2373, 0], ["Mn", "2a", 0.5012, 0, 0.5307], ["Sn", "2a", 0.0159, 0, 0.5142], ["Te", "2a", 0.6082, 0, 0.2331], ["Se", "2a", 0.1284, 0, 0.241], ["Se", "4b", 0.1432, 0.2508, 0.7851]], "relaxed_in": "r²SCAN+rVV10", "starting_structure": "a calculated one from the Open Quantum Materials Database"}, "values": {"anisotropy_constant_MJ_per_m3": 0.12, "anisotropy_energy_meV_per_magnetic_atom": 0.14, "easy_axis": "[0.72 −0.02 1]", "hard_axis": "[−0.17 1 0.15]", "direction_is_clear_of_the_known_error": false, "orbital_moments_μB": {"spins along [0.72 −0.02 1]": {"Mn": 0.018}, "spins along [1 0.37 −0.59]": {"Mn": 0.013}}}, "ground_state": {"method": "r²SCAN+rVV10", "program": "dft", "energy_above_hull_meV_per_atom": 41, "magnetic_order": "antiferromagnetic"}, "notes_on_the_results": {"notes": ["In the calculated order, spins are opposed in half of the Mn–Mn pairs at 5.84 Å and in none at 7.08 Å. The real crystal's pattern can be another.", "Spin–orbit coupling is added to the collinear state by second variation. In r²SCAN the spin moments within atomic spheres are Mn ±4.23 μB. Without spin–orbit coupling, and on a rough k-mesh, the gap is about 0.2 eV.", "The easiest direction comes out as [0.72 −0.02 1]. Spins along [1 0.37 −0.59] cost 0.143 meV per magnetic atom more, and along [−0.17 1 0.15], the hardest, 0.271. The barrier between the first two is K = 0.116 MJ/m³, to within about 0.004 from the k-points and their smearing. In our tests on insulators semilocal functionals have missed by as much as this K, so which direction is easiest is in some doubt. The order has less symmetry than the crystal, and this is for the domain whose spins are reversed by the shortest step along [1 −1 0] and kept by that along [110].", "In meV per magnetic atom, the energy along [1 0.37 −0.59] less that along [0.72 −0.02 1] is made of +0.155 from spin–orbit coupling in second variation and −0.012 from the dipolar fields between the atoms (without a sample's shape). Half the change in each element's spin–orbit energy is Cu +0.006, Mn +0.105, Sn +0.010, Te +0.066, Se −0.031. That splits what two elements cause together equally between them, and would add up to the first part if second order were exact.", "Orbital moments are means over a site's atoms, projected on orthogonalised (Löwdin) atomic orbitals, in second variation, and positive where parallel to the atom's spin.", "The dipolar part is summed over the spin density of the run without spin–orbit coupling. It leaves out each atom's field on itself, taking an atom to be all the points that lie nearest to it. With touching spheres as the atoms, it would be −0.015 meV per magnetic atom, in place of −0.012.", "In its projected form, r²SCAN sees the spin density only along the direction that is being tested, so a tilt of the spins away from that direction has no exchange field.", "The finest k-mesh has 480 points, with a smearing of 0.05 eV. The directions are compared by their free energies at that smearing. The PAW data and the cutoff, of 528 eV, are the defaults of the DFT code.", "The remaining notes are on the crystal's structure and ground state.", "The ground state's band edges weren't searched for again with spin–orbit coupling, so its gap with that may be too wide.", "Calculated moments can open a gap as narrow as this crystal's in one that is really a metal, as r²SCAN's do in TaSe₂, though a real gap may also be wider."]}, "run_times": {"this_property": ["r²SCAN single point (16 atoms, 60 k-points, spin-polarised): 79 s on 8 vCPUs (Intel Xeon).", "NumPy and SciPy, dipolar sum over the spin density: 11 s on 8 vCPUs (Intel Xeon).", "r²SCAN single point with force-theorem magnetic anisotropy, continued from the converged state (16 atoms, 60 k-points, 480-point k-mesh for the non-self-consistent bands, spin-polarised): 11 min on 8 vCPUs (Intel Xeon).", "Together these used 1.7 vCPU-hours."]}}